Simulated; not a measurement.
{"formula": "Mg2Sn3O8", "space_group": "P6_3mc", "property": "band gap under pressure", "method": {"name": "r²SCAN, from cells of slightly less and more volume with the shape and atoms relaxed, at 0 K", "program": "dft", "known_error": "In our tests of r²SCAN on nine mostly stiff crystals without moments, the gap's dE/d ln V was on average 1.0 eV from the measured one and its dE/dP 7 meV per GPa, though a soft crystal's error per GPa can be many times that."}, "notes": ["The slopes leave out spin–orbit coupling, which can change them.", "The remaining notes are on the crystal's structure and ground state.", "The gap in r²SCAN is typically 20 to 30% too narrow, by our tests."], "caution": "The crystal's structure or ground state is in some doubt; see the notes after the results.", "structure": {"cell": {"a": 6.245, "c": 9.33}, "sites": [["Mg", "2b", "1/3", "2/3", 0], ["Mg", "2b", "1/3", "2/3", 0.3733], ["Sn", "6c", 0.1644, 0.8356, 0.6597], ["O", "2a", 0, 0, 0.0455], ["O", "2b", "1/3", "2/3", 0.7798], ["O", "6c", 0.1692, 0.8308, 0.2618], ["O", "6c", 0.4817, 0.5183, 0.5326]], "relaxed_in": "r²SCAN", "starting_structure": "a calculated one from the Materials Project"}, "values": {"gap_slope_with_pressure_meV_per_GPa": 47.2, "gap_slope_with_log_volume_eV": -5.72, "least_direct_gap_slope_with_log_volume_eV": -5.72, "hydrostatic_bulk_modulus_GPa": 121}, "ground_state": {"method": "r²SCAN", "program": "dft", "energy_above_hull_meV_per_atom": 67, "band_gap_eV": 2.89, "band_gap_with_spin_orbit_eV": 2.89, "magnetic_order": "none"}, "notes_on_the_results": {"notes": ["With 2% less and more volume (steps of 0.02 in ln V), and the shape and atoms relaxed, the pressure changes by +2.52 and −2.33 GPa, which is a bulk modulus of 121 GPa. Each 1% of volume changes a by 0.17% and c by 0.66%.", "The r²SCAN gap changes by +115 meV when squeezed and by −114 meV when stretched, so dE/d ln V is −5.72 eV and dE/dP is 47.2 meV per GPa.", "The gap stays direct, so the least direct gap has nearly the same slope.", "The remaining notes are on the crystal's structure and ground state.", "Learned potentials relaxed some other structures of this formula and put them higher, and DFT didn't calculate them, so one may still be lower."]}, "run_times": {"this_property": ["r²SCAN relaxation in a fixed cell, 5 runs (26 atoms, 144 k-points): from 20 s (3 steps) to 28 s (4 steps) on 16 vCPUs (AMD EPYC), summing to 2.0 min.", "r²SCAN single point with band energies, 3 runs (26 atoms, 48 k-points): from 11 s (bands at 30 k-points) to 18 s (bands at 34 k-points) on 16 vCPUs (AMD EPYC), summing to 40 s.", "Together these used 43 vCPU-minutes."]}}